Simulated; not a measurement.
{"formula": "MgTiPd4Zn2", "space_group": "P4/mmm", "property": "relaxed structure and formation energy", "method": {"name": "r²SCAN", "program": "dft", "known_error": "On alloys and other crystals with few anions or none in our tests, it missed measured formation enthalpies by 0.05 eV per atom and volumes by 1.5% on average. Its competing phases and elements may have used any of our builds. Put on one zero, their energies agreed within 0.13 meV per atom in nine of ten, but about one magnetic run in fifty ended in another state."}, "notes": ["A learned potential took the relaxation's first steps, and DFT finished it. No distortion of lower symmetry was looked for, except any that an order of spins or orbitals brings, so the crystal may be unstable against one.", "The hull is built from a list of measured and predicted phases of these elements, in the same method. Most of those were relaxed by a learned potential and then loosely by DFT, which in a few left the potential's cell as it was.", "In our tests the cohesive energies of 22 transition metals missed by 0.4 eV per atom on average, and a compound carries its elements' errors in proportion.", "The states at the Fermi level are averaged over about 0.1 eV.", "A label such as Zn1 counts that element's sites, in the structure's order.", "Our list of phases has no other structure of this formula, so none was compared."], "structure": {"cell": {"a": 4.477, "c": 5.863}, "sites": [["Mg", "1a", 0, 0, 0], ["Ti", "1d", 0.5, 0.5, 0.5], ["Pd", "4i", 0, 0.5, 0.2514], ["Zn", "1b", 0, 0, 0.5], ["Zn", "1c", 0.5, 0.5, 0]], "relaxed_in": "r²SCAN", "before_relaxation": {"source": "a calculated one from the Open Quantum Materials Database", "space_group": "P4/mmm", "cell": {"a": 4.516, "c": 5.925}, "sites": [["Mg", "1a", 0, 0, 0], ["Ti", "1d", 0.5, 0.5, 0.5], ["Pd", "4i", 0, 0.5, 0.2514], ["Zn", "1b", 0, 0, 0.5], ["Zn", "1c", 0.5, 0.5, 0]]}}, "values": {"formation_energy_eV_per_atom": -0.63, "energy_above_hull_meV_per_atom": 22, "cohesive_energy_eV_per_atom": 3.85, "band_gap_eV": 0.0, "states_at_fermi_level_per_eV_per_atom": 0.51, "unenhanced_sommerfeld_coefficient_mJ_per_K2_per_mol_of_atoms": 1.21, "density_g_per_cm3": 8.88, "volume_Å3_per_atom": 14.69, "magnetic_order": "none", "dimensions_of_bonding": 3, "is_polar": false, "nearest_neighbours_Å": {"Pd–Zn": 2.67, "Ti–Pd": 2.67, "Mg–Pd": 2.68}, "neighbours": {"Mg": "8 Pd at 2.68 Å and 2 Zn at 2.93 Å", "Ti": "8 Pd at 2.67 Å and 2 Zn at 2.93 Å", "Pd": "2 Ti at 2.67 Å, 4 Zn (2 at 2.67 and 2 at 2.68 Å), 2 Mg at 2.68 Å and 2 Pd at 2.92 and 2.95 Å", "Zn1": "8 Pd at 2.67 Å and 2 Mg at 2.93 Å", "Zn2": "8 Pd at 2.68 Å and 2 Ti at 2.93 Å"}, "lowest_mixture_of_other_formulas": [{"formula": "MgPd2Zn", "space_group": "P4/mmm", "share_of_atoms": 0.5, "formation_energy_eV_per_atom": -0.67, "structure_is_from": "OQMD"}, {"formula": "TiPd2Zn", "space_group": "I4/mmm", "share_of_atoms": 0.5, "formation_energy_eV_per_atom": -0.634, "structure_is_from": "Alexandria"}], "energy_above_that_mixture_meV_per_atom": 22}, "notes_on_the_results": {"notes": ["The formation energy is relative to hcp Mg, ω-Ti (lower in r²SCAN than its usual form), fcc Pd (ferromagnetic in r²SCAN, unlike the real metal; the moments lower that metal by about 10 meV per Pd atom) and hcp Zn.", "No lower state came from starting with parallel or opposed spins."]}, "run_times": {"relaxation_and_ground_state": ["The learned potential PET-MAD, first guess at the structure, which DFT may not use (8 atoms): 9 s on 4 vCPUs (AMD EPYC).", "r²SCAN single point, 9 runs: from 8 s (8 atoms, 256 k-points, light settings) to 31 s (16 atoms, 128 k-points, spin-polarised, light settings) on 4 vCPUs (AMD EPYC), summing to 2.5 min.", "r²SCAN single point (16 atoms, 128 k-points, spin-polarised, light settings): 14 s on 16 vCPUs (AMD EPYC).", "r²SCAN relaxation (8 atoms, 360 k-points, 5 steps): 18 s on 4 vCPUs (AMD EPYC).", "r²SCAN relaxation (8 atoms, 768 k-points, 5 steps): 12 s on 16 vCPUs (AMD EPYC).", "r²SCAN single point with band energies (8 atoms, 392 k-points, bands at 186 k-points): 16 s on 4 vCPUs (AMD EPYC).", "Together these used 20 vCPU-minutes."]}}